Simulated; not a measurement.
{"formula": "Ca2PtZn6", "space_group": "P-3m1", "property": "orbital make-up of the electronic states", "method": {"name": "r²SCAN, with Löwdin's projections of the states", "program": "our DFT code", "known_error": "In our tests on 61 crystals, our DFT code and VASP agreed within 0.05 eV on a centre and 1 point on a share nine times in ten, but another choice of orbitals often changes a share by 10 to 60% of itself, and typically moves a centre by 0.1 eV, or by 0.3 for an early metal's d and 0.7 for a metal's p."}, "notes": ["Our DFT code projects the states on free atoms' orbitals, made orthogonal by Löwdin's method, and our own script averages over energy, so counts and shares are approximate.", "A shell's centre is the mean energy of the middle 80% of its filled states, over all its element's atoms, and its marks are the means around their 10% and 90% points. Its count includes its share of the bonds, so a formally empty shell has one too.", "In our tests against measurement (in arXiv:1505.05245 and arXiv:2007.11150), r²SCAN put the d states of Zn and Cd 1.6 to 3.2 eV too high.", "Energies are from the Fermi level, and states are counted down to −12 eV, or −17 for Zn 3d. A shell may have gaps between its marks, so its centre is a mean and needn't be a level. Weight in a distant band can pull a mark far out, and the centre too.", "Densities of states are of both spins, and are converged to about 5%, except beside narrow peaks and in dips. Those at the Fermi level are averaged over about 0.1 eV, so beside a steep edge they take in its tail.", "The empty d shell of Ca is projected on for the shares, and not for the counts.", "The d shell of Ca is wide enough to take in part of the neighbours' states, so its weight at the Fermi level can be too high.", "These states are calculated without spin–orbit coupling, which would split Pt 5d."], "caution": "Some of these results are doubtful; see the notes after them.", "values": {"filled_shells": {"Pt 5d": {"electrons_per_atom": 9.4, "centre_eV": -3.33, "lower_mark_eV": -4.9, "upper_mark_eV": -2.2}, "Zn 3d": {"electrons_per_atom": 10.0, "centre_eV": -7.55, "lower_mark_eV": -8.0, "upper_mark_eV": -7.1}}, "states_at_the_fermi_level_per_eV_per_atom": 0.37, "mean_states_per_eV_per_atom_in_ranges_from_the_fermi_level": {"−1.5 to 0 eV": 0.35, "−0.3 to 0 eV": 0.37, "0 to 0.3 eV": 0.46, "0 to 1.5 eV": 0.39}, "shares_at_the_fermi_level_percent": {"Ca 3d": 27, "Pt 5d": 6, "Zn 3d": 1, "the rest": 65}, "states_at_the_fermi_level_per_eV_per_atom_of_its_element": {"Ca 3d": 0.46, "Pt 5d": 0.2, "Zn 3d": 0.007}}, "structure": {"cell": {"a": 5.578, "c": 5.973}, "sites": [["Ca", "2d", "1/3", "2/3", 0.1348], ["Pt", "1a", 0, 0, 0], ["Zn", "6i", 0.1747, 0.8253, 0.6645]], "relaxed_in": "r²SCAN", "starting_structure": "a calculated one from the Alexandria database"}, "ground_state": {"method": "r²SCAN", "program": "our DFT code", "energy_above_hull_meV_per_atom": 39, "magnetic_order": "none"}, "notes_on_the_results": {"notes": ["Within 1.5 eV of the Fermi level the density of states, per eV and atom and averaged over about 0.1 eV, is highest (0.53) at +0.25 eV. Within 1.5 eV of the Fermi level it is lowest (0.23) at −1.25 eV.", "The rest of the states lies in shells that aren't named, such as most elements' outer s, or in no orbital, as between the atoms. At the Fermi level it is so large that the named shells are a poor description. Most metals' empty p shells aren't projected on, so their neighbours' counts and shares take in part of that weight."]}, "run_times": {"this_property": ["Our DFT code, r²SCAN single point with density of states, 2 runs (9 atoms, 384 k-points, 2,156-point k-mesh for the density of states): 14 to 15 s each on 16 vCPUs (AMD EPYC).", "Of these, the runs added for the analysis of the shells (methods run: r²SCAN) used 4.0 vCPU-minutes.", "Of these, the runs added for the analysis of the Fermi level (methods run: r²SCAN) used 3.7 vCPU-minutes.", "A calculation may also rest on runs that weren't added for it."]}}